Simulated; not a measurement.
{"formula": "La6InSn", "space_group": "P4/mmm", "property": "plasma frequency and Fermi velocity", "method": {"name": "r²SCAN", "program": "The DFT code and BoltzTraP2 26.3.1", "known_error": "In our tests on 28 metals, its plasma frequencies missed the measured ones by 13% in the median and were mostly too high, most of all in the magnets Fe and FeSn, at 1.7 and 2.6 times the measured."}, "notes": ["BoltzTraP2 interpolated the bands from 500 irreducible k-points. The sums over the Fermi surface are at 300 K, without spin–orbit coupling. The plasma frequency is Drude's, unscreened. All electrons are taken to have one mean free path λ, which isn't calculated. Correlations that make electrons heavier are left out.", "These are the figures of the magnetic order that is given, and can change much with that order."], "caution": "The crystal's structure or ground state is in some doubt; see the notes after the results.", "values": {"plasma_frequency_eV": 3.36, "rms_fermi_velocity_1e5_m_per_s": 3.58, "resistivity_times_mean_free_path_1e-16_ohm_m2": 16.6, "lowest_plasma_frequency_eV": 3.35, "highest_plasma_frequency_eV": 3.37, "resistivity_times_mean_free_path_along_best_axis_1e-16_ohm_m2": 16.6, "resistivity_times_mean_free_path_along_worst_axis_1e-16_ohm_m2": 16.7, "spin_polarisation_of_current_percent": 0}, "structure": {"cell": {"a": 5.068, "c": 10.126}, "sites": [["La", "1a", 0, 0, 0], ["La", "1b", 0, 0, 0.5], ["La", "4i", 0, 0.5, 0.2519], ["In", "1c", 0.5, 0.5, 0], ["Sn", "1d", 0.5, 0.5, 0.5]], "relaxed_in": "r²SCAN", "starting_structure": "a calculated one from the Alexandria database"}, "ground_state": {"method": "r²SCAN", "program": "dft", "energy_above_hull_meV_per_atom": 0, "magnetic_order": "ferromagnetic", "kind_of_order_is_decided_in_this_method": false}, "notes_on_the_results": {"notes": ["The plasma frequency is 3.35 eV in the ab plane and 3.37 along c, with a root mean square of 3.36.", "The resistivity times λ is 16.6 × 10⁻¹⁶ Ω m² in the ab plane and 16.7 along c, with a harmonic mean of 16.6.", "The mean plasma frequency is 2.37 eV for the majority spin and 2.38 eV for the minority spin, which add in squares. In these sums the two spins have 0.56 and 0.54 states per eV and atom, with root-mean-square velocities of 3.54 and 3.62 × 10⁵ m/s. With one relaxation time, the current's spin polarisation is 0%.", "The remaining notes are on the crystal's structure and ground state.", "The magnetic order is undecided, since the lowest states are too close to rank with confidence. DFT often gives a metal weak moments that the real one lacks, so this one's may not be real."]}, "run_times": {"this_property": ["r²SCAN single point with band energies, 7 runs (8 atoms, 384 k-points, spin-polarised): from 25 s (bands at 40 k-points) to 49 s (bands at 320 k-points) on 16 vCPUs (AMD EPYC), summing to 4.6 min.", "BoltzTraP2, band interpolation and Boltzmann transport, 4 runs (8 atoms, 18 bands): from 4 s (40 irreducible k-points) to 7 s (500 irreducible k-points) on 4 vCPUs (AMD EPYC), summing to 22 s.", "Together these used 75 vCPU-minutes."]}}